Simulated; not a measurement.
{"film": "amorphous Ga₂O₃", "defect": "one H in an oxygen vacancy", "method": "Plane-wave PAW DFT in VASP 6.6.1, with the potentials In_d, Ga_d_GW, Zn, O and H, at 450 eV, in a periodic amorphous cell of about 72 metal atoms, made self-consistent at the one k-point (¼, ¼, ¼). Each run begins with a rough one in PBEsol, which in a charged cell gives a BRMIX warning, as it starts from neutral atoms. Every run is a single point at a structure that r²SCAN relaxed in our DFT code, in a cell that a learned potential had quenched. A defect's structure is a minimum from a search about one site. It needn't be the lowest there, nor its charge the stable one. The cell has one defect for about 100 O, and a uniform background cancels any charge. Its O are matched to the perfect film's by the least movement, which also names any vacant site, and a distance from the defect is from the nearest of that site and its H. r²SCAN and LAK are meta-GGAs, and HSE06 is a screened hybrid. A shift is a core electron's binding energy, as XPS sees it, less its element's mean in the perfect cell. An initial-state shift has no hole, and is that of the depth of r²SCAN's 1s level, for the metals too. A shift with the hole comes from the cost in total energy of taking an electron from one atom's O 1s, In 3d, Ga 2p or Zn 2p shell and out of the cell, while the valence electrons relax, without spin, and the atoms and the other core electrons are held. That cost less the 1s level's depth is set against its mean over eight O, or two atoms of that metal, drawn at random from the perfect cell, and the difference is added to the initial-state shift. A defect's cell is aligned with the perfect one on the levels of the half of the atoms that lie furthest from the defect. The atoms described are any hydroxyl's O, the nearest metal to any H on metal and, where electrons are trapped, the nearby metal or pair of metals whose spheres gain most s electrons in r²SCAN. Beside an H, those must also match the metals that hold the electrons in our DFT code. If that leaves no O or no metal, the most changed one is added, which is that within 4 Å whose 1s level the defect moves most, up or down. In, Ga and Zn count as bonded to O within 2.65, 2.35 and 2.5 Å, and to H within 2.45, 2.2 and 2.25, and H to O within 1.3.", "film's_making": "The film is modelled by 8 cubic, periodic and stoichiometric cells of 180 atoms, with no surface and no hydrogen of their own. A learned potential cooled each from a melt, at 10 K/ps from 1,900 to 700 K, at no pressure. r²SCAN relaxed the cells to zero pressure, though a cube keeps a shear stress of about 1 GPa, and aged them: it put a vacancy (neutral, and +2) or a proton at each O, or a hydride beside each metal atom, relaxed, undid that and relaxed again, and kept any form that was over 0.04 eV lower with no O–O or metal–metal bond. A wider search can still find lower ones. A sputtered or ALD film isn't made so, and its structure may differ.", "known_errors": "An initial-state shift can have the wrong sign beside a defect: in our first 450 or so defects, r²SCAN's hole added 0.4 to 1.0 eV at a hydroxyl, and took 0.3 to 1.0 eV from a metal with trapped electrons, 0.2 ± 0.1 from a hydride's metal and 0.1 ± 0.2 from an O beside a vacancy. Beside a charged defect that was alone, with no free carriers, the shifts would be roughly 0.2 eV higher for each positive charge and lower for each negative one, which can be 100% of them, and that isn't added. The few drawn atoms leave the zero of the shifts with a hole unsure by about 0.04 eV, or 8% of a shift of 0.5 eV. In five defects' cells, a cutoff of 600 eV or four k-points moved r²SCAN's shifts by at most 0.01 eV, or 2% of their mean size. Between gases, such shifts were within about 5% of those of PySCF with all electrons, though each metal had only two or three gases. No larger cell was tried, and no second code has repeated a film.", "lab_check": "Against hydroxyls' measured O 1s shifts in eight crystalline hydroxides and oxyhydroxides, r²SCAN's were 14% (0.16 eV) off on average, mostly too small, which passes our bar of 25%. LAK's and HSE06's were 12% off. In amorphous InGaZnO₄, ZnGa₂O₄ and ZnAl₂O₄, seven separations of O 1s from a metal's line, less the same in that metal's own oxide, were 92% (0.23 eV) off in r²SCAN, which misses that bar, though the sources themselves scatter by 0.1 to 0.3 eV. The shifts of metal–metal bonds in GaSe and InSe had the right sign and were 33% too small, but are too few for a test. No shift at a vacancy or a hydride was checked.", "series": "XPS shifts: single H atoms in oxygen vacancies in amorphous Ga₂O₃", "cell": {"name": "cell 3, site 104", "atoms_with_no_defect": "Ga72 O108", "side_Å": 12.74, "film's_density_g/cm³": 5.26}, "charge": "−1", "hydrogen_is": "H on metal", "metals_about_the_vacant_site_in_the_perfect_film": "Ga3", "atoms_within_4_Å_of_the_defect_or_described_below,_by_their_numbers_in_this_cell,_xyz_in_Å": "the vacant site: 0.07 -0.18 0.34; H 179: 0.00 0.00 0.00; Ga 22: -0.30 -1.22 -0.93; Ga 7: 1.47 -0.97 1.39; Ga 6: -0.88 1.28 1.62; O 171: 0.61 0.62 2.62; O 85: 1.43 -2.15 -0.28; O 80: 0.56 2.45 0.79; O 90: -2.01 -0.47 -1.66; O 175: -1.87 -0.41 2.14; O 118: -2.11 1.63 0.17; O 158: 0.13 1.31 -2.34; Ga 24: -0.48 -1.66 2.55; Ga 39: 0.54 2.60 -1.07; O 116: 2.93 0.09 0.73; O 87: 0.61 -1.25 -2.62; O 166: -1.23 -2.86 -0.92; Ga 17: -3.31 0.22 -0.41; Ga 27: -1.52 0.67 -3.10; Ga 61: 3.38 0.84 -0.93; O 120: 2.45 2.42 -1.41; O 176: 2.51 -2.36 2.17; Ga 60: 1.54 0.38 -3.40; O 73: -0.62 -3.51 1.95; O 104: 2.99 -0.41 -2.25; Ga 16: 2.07 -2.46 -2.10; O 130: -3.57 -1.75 -0.09", "about_this_form": ["Its H is bonded as at charge +1, and metals nearby trap the two further electrons. Except in Ga-rich films with no In, such forms nearly always lie over their site's form at +1 in HSE06, even with the Fermi level at the conduction edge."], "atoms": [{"line": "O 1s of atom 171", "is": "the most changed O within 4 Å", "neighbours_(and_how_many_O_each_metal_has)": "Ga at 1.79 Å (4 O), Ga at 1.91 Å (5 O), Ga at 2.19 Å (4 O)", "from_the_defect_Å": 2.47, "in_the_perfect_film": "Ga at 1.85 Å (4 O), Ga at 1.94 Å (4 O), Ga at 1.99 Å (5 O)", "moved_from_there_Å": 0.72, "initial-state_shift_in_r²SCAN_eV": -0.55, "of_which_the_change_from_the_perfect_film_eV": -1.12, "shift_with_the_hole_eV": {"r²SCAN": -0.9, "LAK": -0.94, "HSE06": -0.94}}, {"line": "Ga 2p of atom 22", "is": "the nearest metal to an H on metal", "neighbours": "O at 1.89, 1.92, 2.01 and 2.07 Å; H at 1.57 Å; nearest metal Ga at 2.92 Å", "from_the_defect_Å": 1.57, "in_the_perfect_film": "O at 1.81, 1.86, 1.92, 1.94 and 2.10 Å; nearest metal Ga at 2.92 Å", "moved_from_there_Å": 0.15, "initial-state_shift_in_r²SCAN_eV": 0.22, "of_which_the_change_from_the_perfect_film_eV": 0.23, "shift_with_the_hole_eV": {"r²SCAN": -0.05, "LAK": -0.03, "HSE06": -0.1}}, {"line": "Ga 2p of atom 24", "is": "a metal with a share of the trapped electrons", "neighbours": "O at 1.92, 1.95 and 1.97 Å; nearest metal Ga at 2.36 Å", "from_the_defect_Å": 2.71, "in_the_perfect_film": "O at 1.83, 1.87, 1.88 and 1.94 Å; nearest metal Ga at 2.89 Å", "moved_from_there_Å": 0.37, "s_electrons_gained_in_r²SCAN": 0.16, "initial-state_shift_in_r²SCAN_eV": -0.25, "of_which_the_change_from_the_perfect_film_eV": -0.91, "shift_with_the_hole_eV": {"r²SCAN": -0.75, "LAK": -0.8, "HSE06": -0.82}}, {"line": "Ga 2p of atom 7", "is": "a metal with a share of the trapped electrons", "neighbours": "O at 1.90, 1.93, 2.05 and 2.19 Å; nearest metal Ga at 2.36 Å", "from_the_defect_Å": 1.92, "in_the_perfect_film": "O at 1.84, 1.87, 1.89, 1.99 and 1.99 Å; nearest metal Ga at 2.85 Å", "moved_from_there_Å": 0.36, "s_electrons_gained_in_r²SCAN": 0.13, "initial-state_shift_in_r²SCAN_eV": -0.2, "of_which_the_change_from_the_perfect_film_eV": -0.28, "shift_with_the_hole_eV": {"r²SCAN": -0.72, "LAK": -0.75, "HSE06": -0.8}}], "other_atoms_within_4_Å": {"columns": "the atom (and its neighbours), its distance from the defect in Å, its initial-state shift in r²SCAN, and the change in that from the perfect film, in eV", "rows": ["Ga 6 (5 O) 2.16 -0.24 -0.15", "O 85 (Ga4) 2.48 -0.29 -0.14", "O 80 (Ga3) 2.63 -0.21 -0.30", "O 90 (Ga4) 2.65 0.12 0.08", "O 175 (Ga3) 2.65 -0.28 -0.33", "O 118 (Ga3) 2.67 -0.52 0.01", "O 158 (Ga3) 2.68 -0.20 -0.04", "Ga 39 (4 O) 2.86 0.28 -0.17", "O 116 (Ga3) 2.90 0.36 -0.18", "O 87 (Ga4) 2.96 0.22 -0.07", "O 166 (Ga3) 3.24 0.28 0.15", "Ga 17 (5 O) 3.35 -0.10 0.08", "Ga 27 (5 O) 3.52 0.17 0.03", "Ga 61 (4 O) 3.60 0.18 0.06", "O 120 (Ga3) 3.72 0.07 -0.09", "O 176 (Ga3) 3.75 -0.46 -0.41", "Ga 60 (6 O, was 5 O) 3.75 -0.03 0.09", "O 73 (Ga3) 3.76 -0.09 -0.49", "O 104 (Ga4, was Ga3) 3.77 -0.11 0.06", "Ga 16 (6 O, was 5 O) 3.84 -0.22 -0.02", "O 130 (Ga3) 3.98 -0.45 0.00"]}, "initial-state_shifts_in_r²SCAN_of_the_cell's_107_O": {"mean_change_from_the_perfect_film_of_the_15_within_4_Å_eV": -0.19, "greatest_eV": {"here": 0.67, "at_the_same_sites_in_the_perfect_film": 0.91}, "number_over_+0.8_eV": {"here": 0, "at_the_same_sites_in_the_perfect_film": 1}}, "rough_addition_to_the_shifts_beside_the_defect_if_it_were_alone,_with_no_background_or_free_carriers,_as_a_point_charge_in_the_film's_calculated_static_permittivity_eV": -0.24, "mean_seconds_for_one_hole_on_16_vCPUs,_with_the_last_two_starting_from_r²SCAN's_orbitals": {"the start in PBEsol": 265, "r²SCAN": 357, "LAK": 376, "HSE06": 2870}, "run_times": ["r²SCAN ground state, with core levels and field gradients, in VASP, 2 runs (180 atoms): 475 to 501 s each on 16 vCPUs (Intel Xeon).", "single points with a core hole in r²SCAN, then LAK, then HSE06, in VASP, 4 runs (180 atoms): 3,716 to 3,987 s each on 16 vCPUs (AMD EPYC, Intel Xeon).", "LAK ground state, with core levels and field gradients, in VASP (180 atoms): 731 s on 16 vCPUs (AMD EPYC).", "HSE06 ground state, with core levels and field gradients, in VASP (180 atoms): 3,432 s on 16 vCPUs (AMD EPYC)."]}